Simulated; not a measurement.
{"formula": "Sr2MoO4", "space_group": "Immm", "property": "magnetic ordering temperature, exchange couplings and magnons", "method": {"name": "r²SCAN linear response, with a classical Monte Carlo", "program": "The DFT code and UppASD 6.0.2", "known_error": "Our tests had too few crystals with such spins to give its error, but a weak ferromagnet's temperature can be over ten times too high."}, "notes": ["These values belong to the calculated collinear order, which may well not be the real one, and another order would have others.", "The spins are turned slightly, with all the electrons free to relax, and the energy is mapped on E = −Σ J e·e over pairs of unit vectors, so a positive J favours parallel spins.", "The response is on a k-mesh of 480 points, with 152 empty bands and a smearing of 0.1 eV.", "The response leaves out the U with which the crystal was relaxed.", "The Curie–Weiss temperature is much rougher than an ordering temperature, and can have the wrong sign where couplings compete.", "A coupling's neighbours are the number of such pairs that an atom of its first site has, on average.", "The remaining notes are on the crystal's structure and ground state.", "r²SCAN+U can choose the wrong magnetic order, or give one to a crystal that really has none.", "With a U, an order of the d orbitals can distort a crystal far more than it really does."], "caution": "Some of these results are doubtful; see the notes after them.", "values": {"neel_temperature_K": 355, "mean_field_temperature_K": 782, "curie_weiss_temperature_K": -51, "model_keeps_the_order": true, "magnon_bandwidth_meV": 338, "fastest_magnon_speed_km_per_s": 89, "slowest_magnon_speed_km_per_s": 5.2, "mean_spins_with_what_they_induce_μB": {"Mo": 1.67}, "chief_couplings": [{"pair": "Mo–Mo", "distance_Å": 3.89, "neighbours": 2, "spins": "parallel", "J_meV": 42.2}, {"pair": "Mo–Mo", "distance_Å": 4.01, "neighbours": 2, "spins": "opposed", "J_meV": -52.7}, {"pair": "Mo–Mo", "distance_Å": 5.59, "neighbours": 4, "spins": "opposed", "J_meV": -3.1}, {"pair": "Mo–Mo", "distance_Å": 6.99, "neighbours": 4, "spins": "opposed", "J_meV": -0.18}, {"pair": "Mo–Mo", "distance_Å": 6.99, "neighbours": 4, "spins": "parallel", "J_meV": -0.1}, {"pair": "Mo–Mo", "distance_Å": 7.77, "neighbours": 2, "spins": "parallel", "J_meV": 3.3}, {"pair": "Mo–Mo", "distance_Å": 8.03, "neighbours": 2, "spins": "parallel", "J_meV": 3.2}, {"pair": "Mo–Mo", "distance_Å": 8.75, "neighbours": 4, "spins": "opposed", "J_meV": 3.7}, {"pair": "Mo–Mo", "distance_Å": 11.66, "neighbours": 2, "spins": "parallel", "J_meV": -5.2}]}, "structure": {"cell": {"a": 3.887, "b": 4.014, "c": 12.824}, "sites": [["Sr", "4i", 0, 0, 0.3517], ["Mo", "2a", 0, 0, 0], ["O", "2b", 0, 0.5, 0.5], ["O", "2d", 0.5, 0, 0.5], ["O", "4i", 0, 0, 0.1632]], "relaxed_in": "r²SCAN+U (U = 2.7 eV on Mo)", "starting_structure": "a calculated one from the Materials Project"}, "measured": ["Measurements find no magnetic order, down to 2 K, by SQUID magnetometry, on a polycrystal (Ikeda et al., arXiv:cond-mat/0009470, 2000)."], "ground_state": {"method": "r²SCAN+U", "program": "dft", "energy_above_hull_meV_per_atom": 6, "magnetic_order": "antiferromagnetic", "kind_of_order_is_decided_in_this_method": false}, "notes_on_the_results": {"notes": ["An oxide or a halide without a gap is often a false metal, whose couplings can be far from the real crystal's.", "In this calculation it is a metal.", "All of one atom's couplings add up to: Mo +202 meV. In such a sum each counts as positive where it favours this order. The model fades them out between 7 and 14 Å, and each sum is of the faded ones, though the chief couplings are given whole. In the model, parallel spins lie 108 meV per spin above this order, with the structure held.", "In the model this order is stable against every small turn, so no spiral, canting or other order lies lower.", "Its layers or chains are hardly coupled, or their couplings cancel, and a lone layer or chain of such spins never quite orders. So the Monte Carlo's figure is only an estimate: the temperature at which the order spreads across the finite sample that was simulated, or across one of its layers. Whether and where the real crystal orders would depend on its anisotropy and on quantum fluctuations, which are left out.", "The magnons are from linear spin-wave theory without anisotropy. The higher magnons would be broadened by the electrons' spin flips.", "The remaining notes are on the crystal's structure and ground state.", "The crystal's relaxation began in space group I4/mmm with 7 atoms in the primitive cell, and didn't keep that symmetry.", "The magnetic order is undecided, since the states that were compared may fill their orbitals differently.", "Against the structure on which the magnetic orders were first compared, the lowest one's relaxation strains the crystal by up to 1.8%.", "The crystal comes out as a metal with its U, which suits insulators: a U favours moments, and an order of charges or orbitals that would open a gap can be missed."]}, "run_times": {"this_property": ["r²SCAN single point (14 atoms, 80 k-points, spin-polarised, light settings): 20 s on 4 vCPUs (AMD EPYC).", "r²SCAN single point with exchange couplings (14 atoms, 480 k-points, spin-polarised): 18 min on 16 vCPUs (AMD EPYC).", "UppASD, classical Heisenberg Monte Carlo temperature scan with the model's ground state and spin waves (2 spins and 118 couplings per cell, supercells of some thousands of spins): 29 s on 16 vCPUs (AMD EPYC).", "Together these used 4.8 vCPU-hours."]}}